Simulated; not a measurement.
{"series": "The ions of SbEt₃₋ₙClₙ, in the gas", "what_changes": "the number of Et ligands that Cl replaces, n", "about": "These values are gathered from the members' own records, and the series may have further members that aren't given here. A pair of members is compared in the methods that have both. The methods disagree on it if two put it in opposite orders, each by more than any stated margin, and it's otherwise too close to tell if one is within that margin. Signs are counted likewise. A percentage is null where the mean size is within the margin. Agreement between methods doesn't show that they're right.", "quantities": [{"quantity": "the vertical ionisation energy, in eV", "methods_and_checks": ["Single points in PySCF, in a triple-zeta basis with diffuse functions (quadruple zeta for CCSD(T)), on ωB97X-D3(BJ) structures, with a shared spin–orbit shift and, unless the value is vertical, zero-point energy. A member may never have been made. The check that follows covers only the members that are marked as within it. On 58 measured vertical ionisation energies of main-group molecules (all closed-shell, and mostly halides, hydrides and organics), ωB97M-V is off by a mean of 0.14 eV (1.3%), which passes the limit of 3% that was set beforehand, as do its trends."], "members": [{"member": "SbEt3", "ωB97M-V": 8.02, "PBE0-D3(BJ)": 7.91, "r²SCAN-D4": 7.87, "B2GP-PLYP-D3(BJ)": 7.98, "CCSD(T)": 8.06}, {"member": "SbEtCl2", "ωB97M-V": 9.45, "PBE0-D3(BJ)": 9.28, "r²SCAN-D4": 9.15, "B2GP-PLYP-D3(BJ)": 9.39, "CCSD(T)": 9.47}], "agreement": {"margin": 0.05, "all methods": {"on_each_member's_sign": {"agree": 2, "disagree": 0}, "on_each_pair's_order": {"agree": 1, "disagree": 0}}, "PBE0-D3(BJ) against ωB97M-V": {"on_each_member's_sign": {"agree": 2, "disagree": 0}, "on_each_pair's_order": {"agree": 1, "disagree": 0}, "mean_difference": -0.14, "mean_absolute_difference_as_percent_of_the_mean_size": 1.6, "mean_absolute_difference_in_changes_between_members_as_percent_of_their_mean_size": 4.2}, "r²SCAN-D4 against ωB97M-V": {"on_each_member's_sign": {"agree": 2, "disagree": 0}, "on_each_pair's_order": {"agree": 1, "disagree": 0}, "mean_difference": -0.225, "mean_absolute_difference_as_percent_of_the_mean_size": 2.6, "mean_absolute_difference_in_changes_between_members_as_percent_of_their_mean_size": 10.5}, "B2GP-PLYP-D3(BJ) against ωB97M-V": {"on_each_member's_sign": {"agree": 2, "disagree": 0}, "on_each_pair's_order": {"agree": 1, "disagree": 0}, "mean_difference": -0.05, "mean_absolute_difference_as_percent_of_the_mean_size": 0.6, "mean_absolute_difference_in_changes_between_members_as_percent_of_their_mean_size": 1.4}, "CCSD(T) against ωB97M-V": {"on_each_member's_sign": {"agree": 2, "disagree": 0}, "on_each_pair's_order": {"agree": 1, "disagree": 0}, "mean_difference": 0.03, "mean_absolute_difference_as_percent_of_the_mean_size": 0.3, "mean_absolute_difference_in_changes_between_members_as_percent_of_their_mean_size": 1.4}}}, {"quantity": "the adiabatic ionisation energy, in eV", "methods_and_checks": ["Single points in PySCF, in a triple-zeta basis with diffuse functions (quadruple zeta for CCSD(T)), on ωB97X-D3(BJ) structures, with a shared spin–orbit shift and, unless the value is vertical, zero-point energy. A member may never have been made. Each ion has the lowest form that any start reached. Other isomers weren't searched for, and may lie lower. The check that follows covers only the members that are marked as within it. On 34 measured adiabatic ionisation energies of main-group molecules (mostly small hydrides, halides and alkyls, and none of Ga, In, Sn or Zn), ωB97M-V is off by a mean of 0.16 eV (1.6%), which passes the limit of 3% that was set beforehand, as do its trends."], "members": [{"member": "SbEt3", "ωB97M-V": 7.55, "PBE0-D3(BJ)": 7.43, "r²SCAN-D4": 7.44, "B2GP-PLYP-D3(BJ)": 7.51, "CCSD(T)": 7.61}, {"member": "SbEtCl2", "ωB97M-V": 9.06, "PBE0-D3(BJ)": 8.91, "r²SCAN-D4": 8.83, "B2GP-PLYP-D3(BJ)": 9.02, "CCSD(T)": 9.1}], "agreement": {"margin": 0.05, "all methods": {"on_each_member's_sign": {"agree": 2, "disagree": 0}, "on_each_pair's_order": {"agree": 1, "disagree": 0}}, "PBE0-D3(BJ) against ωB97M-V": {"on_each_member's_sign": {"agree": 2, "disagree": 0}, "on_each_pair's_order": {"agree": 1, "disagree": 0}, "mean_difference": -0.135, "mean_absolute_difference_as_percent_of_the_mean_size": 1.6, "mean_absolute_difference_in_changes_between_members_as_percent_of_their_mean_size": 2.0}, "r²SCAN-D4 against ωB97M-V": {"on_each_member's_sign": {"agree": 2, "disagree": 0}, "on_each_pair's_order": {"agree": 1, "disagree": 0}, "mean_difference": -0.17, "mean_absolute_difference_as_percent_of_the_mean_size": 2.0, "mean_absolute_difference_in_changes_between_members_as_percent_of_their_mean_size": 7.9}, "B2GP-PLYP-D3(BJ) against ωB97M-V": {"on_each_member's_sign": {"agree": 2, "disagree": 0}, "on_each_pair's_order": {"agree": 1, "disagree": 0}, "mean_difference": -0.04, "mean_absolute_difference_as_percent_of_the_mean_size": 0.5, "mean_absolute_difference_in_changes_between_members_as_percent_of_their_mean_size": 0.0}, "CCSD(T) against ωB97M-V": {"on_each_member's_sign": {"agree": 2, "disagree": 0}, "on_each_pair's_order": {"agree": 1, "disagree": 0}, "mean_difference": 0.05, "mean_absolute_difference_as_percent_of_the_mean_size": 0.6, "mean_absolute_difference_in_changes_between_members_as_percent_of_their_mean_size": 1.3}}}, {"quantity": "the peak of the total cross section for ionisation by electrons, in Å²", "methods_and_checks": ["The binary-encounter-Bethe (BEB) model, on PySCF's Hartree–Fock orbitals with its threshold moved to DFT's ionisation energy, or on G₀W₀'s levels from ωB97X-D3(BJ). Both have core potentials beyond Ne. On 13 measured peak cross sections of main-group molecules (etchants, CO2 and halides of Si, Ga, Ge and Sn), BEB on Hartree–Fock's levels is off by a mean of 1.54 Å² (20.6%), and it misses the limits that were set beforehand (20% in values, 50% in their differences, and 85% of those with the right sign). On those 13, BEB on G₀W₀'s levels is off by 22.7%, and misses the limits too. On 7 more (alcohols, oxides of nitrogen and C2H2), which are too few to judge, the two are off by 12.5% and 20.6%, or 16.1% and 19.5% with a rough value for SiMe4."], "members": [{"member": "SbEt3", "BEB on Hartree–Fock's levels": 21.5, "BEB on G₀W₀'s levels": 23.9}, {"member": "SbEtCl2", "BEB on Hartree–Fock's levels": 15.7, "BEB on G₀W₀'s levels": 17.5}], "agreement": {"BEB on G₀W₀'s levels against BEB on Hartree–Fock's levels": {"on_each_member's_sign": {"agree": 2, "disagree": 0}, "on_each_pair's_order": {"agree": 1, "disagree": 0}, "mean_difference": 2.1, "mean_absolute_difference_as_percent_of_the_mean_size": 11.3, "mean_absolute_difference_in_changes_between_members_as_percent_of_their_mean_size": 10.3}}}, {"quantity": "the mean static electronic polarisability, in Å³", "methods_and_checks": ["ωB97M-V without its VV10 term, in PySCF, with all electrons in x2c-TZVPPall and diffuse functions. The polarisability is the electronic part alone, from the dipole in small static fields. The check that follows covers only the members that are marked as within it. On 16 measured polarisabilities (of hydrides, halides, three metallocenes and OsO4), ωB97M-V is off by a mean of 0.31 Å³ (3.6%), which passes the limit of 6% that was set beforehand, as do its trends."], "members": [{"member": "SbEt3", "ωB97M-V": 18.0}, {"member": "SbEtCl2", "ωB97M-V": 14.1}]}]}